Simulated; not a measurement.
{"formula": "ZrTaAl4", "space_group": "F-43m", "property": "plasma frequency and Fermi velocity", "method": {"name": "r²SCAN", "program": "The DFT code and BoltzTraP2 26.3.1", "known_error": "In our tests on 28 metals, its plasma frequencies missed the measured ones by 13% in the median and were mostly too high, most of all in the magnets Fe and FeSn, at 1.7 and 2.6 times the measured."}, "notes": ["BoltzTraP2 interpolated the bands from 84 irreducible k-points. The sums over the Fermi surface are at 300 K, without spin–orbit coupling. The plasma frequency is Drude's, unscreened. All electrons are taken to have one mean free path λ, which isn't calculated. Correlations that make electrons heavier are left out."], "structure": {"cell": {"a": 7.345}, "sites": [["Zr", "4a", 0, 0, 0], ["Ta", "4c", 0.25, 0.25, 0.25], ["Al", "16e", 0.6249, 0.6249, 0.6249]], "relaxed_in": "r²SCAN", "starting_structure": "a calculated one from the Alexandria database"}, "values": {"plasma_frequency_eV": 4.27, "rms_fermi_velocity_1e5_m_per_s": 5.68, "resistivity_times_mean_free_path_1e-16_ohm_m2": 16.1}, "ground_state": {"method": "r²SCAN", "program": "dft", "energy_above_hull_meV_per_atom": 69, "magnetic_order": "none"}, "notes_on_the_results": {"notes": ["On their own k-mesh, these sums have 0.36 states per eV and atom at the Fermi level."]}, "run_times": {"this_property": ["r²SCAN single point with band energies, 3 runs (6 atoms, 432 k-points): from 6 s (bands at 35 k-points) to 21 s (bands at 320 k-points) on 4 vCPUs (AMD EPYC), summing to 35 s.", "BoltzTraP2, band interpolation and Boltzmann transport, 2 runs (6 atoms, 4 bands): 5 s (84 irreducible k-points) and 6 s (35 irreducible k-points) on 4 vCPUs (AMD EPYC).", "Together these used 3.1 vCPU-minutes."]}}